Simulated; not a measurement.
{"formula": "Mg2Hf2Ir3", "space_group": "R-3m", "property": "optical response and colour of a metal", "method": {"name": "r²SCAN", "program": "dft", "known_error": "In our tests on 21 metals, its reflectance near 633 nm missed the measured one by 4 percentage points in the median, but by 19 to 28 in copper, TiN and AuAl₂, and in an earlier test by 38 in VN."}, "notes": ["The spectrum is that of independent particles, without local fields or spin–orbit coupling. The free electrons' damping isn't calculated, but taken as 0.1 eV. The transitions between bands are smeared by 0.1 eV, and their lifetimes, which would smooth peaks and dips, are left out.", "A reflectance is a flat surface's at normal incidence, and the colour is that of its mirror reflection in daylight. They and ε are means over polarisations. The film is free-standing and has that mean ε, and the sunlight is AM1.5G. The sphere is far smaller than the wavelength, and a value for a range is a mean over photon energy.", "The lowest plasmon is taken as the first energy at which ε₁ rises through zero with an ε₂ under 2, or under 5 if that zero is sharp. The strongest peak of energy loss can lie far higher. Over 8 eV ε₁ often grazes zero, so the plasmon can be many eV wide, and another zero could have counted. Its energy hasn't been tested against measurement."], "structure": {"cell": {"a": 4.545, "c": 21.415}, "sites": [["Mg", "6c", 0, 0, 0.1312], ["Hf", "6c", 0, 0, 0.3826], ["Ir", "3a", 0, 0, 0], ["Ir", "6c", 0, 0, 0.2575]], "relaxed_in": "r²SCAN", "starting_structure": "a calculated one from the Alexandria database"}, "values": {"unscreened_plasma_energy_of_free_electrons_eV": 4.14, "least_unscreened_plasma_energy_over_polarisations_eV": 3.27, "polarisation_of_plasmon_and_onset": "across c", "lowest_plasmon_eV": 14.43, "interband_onset_eV": null, "reflectance_percent": {"450 nm": 37, "550 nm": 50, "633 nm": 52, "650 nm": 52}, "permittivity_at_633_nm": {"ε1": -1.9, "ε2": 16}, "interband_ε2": {"0.5 eV": 59, "0.75 eV": 43, "1 eV": 41, "1.25 eV": 27, "1.5 eV": 19, "2 eV": 16, "3 eV": 10, "5 eV": 14}, "plasmonic_quality_−ε1/ε2_at_633_nm": 0.12, "colour_CIELAB": {"L*": 76, "a*": -2, "b*": 12, "C*": 13}, "sunlight_absorbed_by_an_opaque_piece_percent": 44, "daylight_through_a_10_nm_film_percent": 32, "width_of_hyperbolic_range_eV": 0.0, "absorption_of_a_small_sphere_in_water_um2_per_um3": {"400 to 700 nm": 19, "700 to 1350 nm": 6.1}, "mean_interband_ε2_from_800_to_2500_nm": 36}, "ground_state": {"method": "r²SCAN", "program": "dft", "energy_above_hull_meV_per_atom": 63, "magnetic_order": "none"}, "notes_on_the_results": {"notes": ["The free electrons' plasma energy is 4.14 eV (4.5 across c and 3.3 along c). The plasmon is given for light polarised across c, where the crystal conducts best. That polarisation's ε₁ first rises through zero at 1.95 eV, but with an ε₂ of 15 that is too damped to count as a plasmon. The lowest zero that is sharp, or has little loss, is the plasmon at 14.43 eV.", "Up to 8 eV, the mean ε₂ of the transitions between bands has a local peak of 15 at 4.3 eV. For light polarised across c, the ε₂ of the transitions between bands is already over 1 at 0.3 eV, the lowest energy that is looked at, so no onset is given. A clear window, in which it stays under 1 just above the plasmon, is looked for only where the plasmon lies under 5 eV.", "At 633 nm, by axis, ε is 0.03 + 15i across c and −5.7 + 18i along c. Depending on the polarisation, it reflects 49% across c and 59% along c, a contrast of 10 points.", "Between 0.5 and 5 eV, a small sphere of it in water absorbs with its most prominent peak at 3.40 eV, where its cross-section for each volume is 26 μm² per μm³ and ε is 0.11 + 7.8i for the polarisation that absorbs most. By 5 eV that cross-section has risen further, to 37. The sphere's plasmon needs ε₁ near −3.5 and a small ε₂.", "From 4.82 eV to 5.71 eV, ε₁ is negative for one polarisation and positive for another, and that is the widest of several such stretches. But to count as hyperbolic it has to be larger in size than ε₂ in both, and no such range is 0.05 eV wide. Within that stretch it comes nearest at 5.40 eV, where ε is −4.0 + 9.2i across c and 2.2 + 9.4i along c."]}, "run_times": {"this_property": ["r²SCAN single point with independent-particle optics (7 atoms, 500 k-points, 126 bands, k·p interpolation between the k-points): 71 s on 4 vCPUs (AMD EPYC)."]}}